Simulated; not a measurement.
{"formula": "Sr4Ca4Co7FeO24", "space_group": "Cm", "property": "electric field gradients and quadrupole couplings", "method": {"name": "r²SCAN+U (U = 2.3 eV on Co and 2.5 eV on Fe)", "program": "dft", "known_error": "In our tests on 74 crystals, none a known magnet or with a U, 83 quadrupole couplings lay typically 10% from the measured ones, but small ones can be far off, and in four salts with nearly degenerate d orbitals Fe's Mössbauer splittings were mostly 1.6 to 3 times too large."}, "notes": ["The gradients are for atoms at rest. Vzz is the tensor's principal value of largest size. A coupling is the size of eQVzz/h, for the isotope's tabulated quadrupole moment Q (Stone, IAEA, INDC(NDS)-0833, 2021). A site's number counts its element's sites in the structure's order.", "The gradients are those of the magnetic state, whose order, uneven filling of the orbitals or slight distortion can give a site a gradient or an asymmetry that the structure's symmetry forbids. Where it makes a site's atoms differ, the largest is given. An NQR line leaves out the hyperfine field of that order, which would split it.", "The remaining notes are on the crystal's structure and ground state.", "r²SCAN+U can choose the wrong magnetic order, or give one to a crystal that really has none."], "caution": "The crystal's structure or ground state is in some doubt; see the notes after the results.", "values": {"sites": {"Sr1": {"Vzz_1e21_V_per_m2": -3.0, "asymmetry": 0.52, "isotope": "87Sr", "quadrupole_coupling_size_MHz": 22.1, "highest_NQR_line_MHz": 3.6}, "Sr2": {"Vzz_1e21_V_per_m2": -2.51, "asymmetry": 0.5, "isotope": "87Sr", "quadrupole_coupling_size_MHz": 18.5, "highest_NQR_line_MHz": 3.02}, "Sr3": {"Vzz_1e21_V_per_m2": -2.35, "asymmetry": 0.1, "isotope": "87Sr", "quadrupole_coupling_size_MHz": 17.4, "highest_NQR_line_MHz": 2.89}, "Ca1": {"Vzz_1e21_V_per_m2": -0.31, "asymmetry": 0.44, "isotope": "43Ca", "quadrupole_coupling_size_MHz": 0.31, "highest_NQR_line_MHz": 0.065}, "Ca2": {"Vzz_1e21_V_per_m2": -0.49, "asymmetry": 0.71, "isotope": "43Ca", "quadrupole_coupling_size_MHz": 0.479, "highest_NQR_line_MHz": 0.097}, "Ca3": {"Vzz_1e21_V_per_m2": -1.21, "asymmetry": 0.42, "isotope": "43Ca", "quadrupole_coupling_size_MHz": 1.19, "highest_NQR_line_MHz": 0.251}, "Co1": {"Vzz_1e21_V_per_m2": 16.7, "asymmetry": 0.27, "Vzz_axis": "at 43° to its shortest bond (to O)", "isotope": "59Co", "quadrupole_coupling_size_MHz": 169, "highest_NQR_line_MHz": 36.0}, "Co2": {"Vzz_1e21_V_per_m2": 12.3, "asymmetry": 0.03, "Vzz_axis": "towards a neighbouring O", "isotope": "59Co", "quadrupole_coupling_size_MHz": 125, "highest_NQR_line_MHz": 26.9}, "Co3": {"Vzz_1e21_V_per_m2": 7.7, "asymmetry": 0.08, "Vzz_axis": "towards a neighbouring O", "isotope": "59Co", "quadrupole_coupling_size_MHz": 78.2, "highest_NQR_line_MHz": 16.7}, "Co4": {"Vzz_1e21_V_per_m2": 9.74, "asymmetry": 0.13, "Vzz_axis": "towards a neighbouring O", "isotope": "59Co", "quadrupole_coupling_size_MHz": 98.9, "highest_NQR_line_MHz": 21.2}, "Co5": {"Vzz_1e21_V_per_m2": 11.7, "asymmetry": 0.07, "Vzz_axis": "towards a neighbouring O", "isotope": "59Co", "quadrupole_coupling_size_MHz": 119, "highest_NQR_line_MHz": 25.5}, "Fe": {"Vzz_1e21_V_per_m2": 4.83, "asymmetry": 0.1}, "O1": {"Vzz_1e21_V_per_m2": 11.4, "asymmetry": 0.01, "isotope": "17O", "quadrupole_coupling_size_MHz": 7.03, "highest_NQR_line_MHz": 2.11}, "O2": {"Vzz_1e21_V_per_m2": 11.9, "asymmetry": 0.02, "isotope": "17O", "quadrupole_coupling_size_MHz": 7.34, "highest_NQR_line_MHz": 2.2}, "O3": {"Vzz_1e21_V_per_m2": 9.85, "asymmetry": 0.03, "isotope": "17O", "quadrupole_coupling_size_MHz": 6.1, "highest_NQR_line_MHz": 1.83}, "O4": {"Vzz_1e21_V_per_m2": 9.18, "asymmetry": 0.06, "isotope": "17O", "quadrupole_coupling_size_MHz": 5.68, "highest_NQR_line_MHz": 1.7}, "O5": {"Vzz_1e21_V_per_m2": 10.5, "asymmetry": 0.29, "isotope": "17O", "quadrupole_coupling_size_MHz": 6.5, "highest_NQR_line_MHz": 1.92}, "O6": {"Vzz_1e21_V_per_m2": 13.4, "asymmetry": 0.24, "isotope": "17O", "quadrupole_coupling_size_MHz": 8.29, "highest_NQR_line_MHz": 2.46}, "O7": {"Vzz_1e21_V_per_m2": 15.6, "asymmetry": 0.09, "isotope": "17O", "quadrupole_coupling_size_MHz": 9.68, "highest_NQR_line_MHz": 2.9}, "O8": {"Vzz_1e21_V_per_m2": 13.9, "asymmetry": 0.13, "isotope": "17O", "quadrupole_coupling_size_MHz": 8.62, "highest_NQR_line_MHz": 2.58}, "O9": {"Vzz_1e21_V_per_m2": 15.7, "asymmetry": 0.13, "isotope": "17O", "quadrupole_coupling_size_MHz": 9.75, "highest_NQR_line_MHz": 2.91}, "O10": {"Vzz_1e21_V_per_m2": 13.3, "asymmetry": 0.11, "isotope": "17O", "quadrupole_coupling_size_MHz": 8.26, "highest_NQR_line_MHz": 2.47}, "O11": {"Vzz_1e21_V_per_m2": 13.0, "asymmetry": 0.26, "isotope": "17O", "quadrupole_coupling_size_MHz": 8.05, "highest_NQR_line_MHz": 2.38}, "O12": {"Vzz_1e21_V_per_m2": 10.6, "asymmetry": 0.36, "isotope": "17O", "quadrupole_coupling_size_MHz": 6.57, "highest_NQR_line_MHz": 1.93}, "O13": {"Vzz_1e21_V_per_m2": 10.6, "asymmetry": 0.03, "isotope": "17O", "quadrupole_coupling_size_MHz": 6.55, "highest_NQR_line_MHz": 1.97}, "O14": {"Vzz_1e21_V_per_m2": 10.3, "asymmetry": 0.08, "isotope": "17O", "quadrupole_coupling_size_MHz": 6.38, "highest_NQR_line_MHz": 1.91}}}, "structure": {"cell": {"a": 10.892, "b": 10.791, "c": 7.503, "beta": 89.26}, "sites": [["Sr", "2a", 0, 0, 0], ["Sr", "2a", 0.5003, 0, 0.5007], ["Sr", "4b", 0.2493, 0.2475, 0.5009], ["Ca", "2a", 0.0083, 0, 0.5006], ["Ca", "2a", 0.4946, 0, 0.0008], ["Ca", "4b", 0.2534, 0.2451, 0.0055], ["Co", "2a", 0.25, 0, 0.2489], ["Co", "2a", 0.2487, 0, 0.7531], ["Co", "2a", 0.75, 0, 0.7522], ["Co", "4b", 0.5008, 0.2502, 0.2496], ["Co", "4b", 0.4996, 0.2497, 0.7543], ["Fe", "2a", 0.7498, 0, 0.2481], ["O", "2a", 0.2752, 0, 0.5159], ["O", "2a", 0.2243, 0, 0.9891], ["O", "2a", 0.7254, 0, 0.9888], ["O", "2a", 0.7759, 0, 0.5134], ["O", "4b", 0.1166, 0.3677, 0.7335], ["O", "4b", 0.1299, 0.379, 0.2718], ["O", "4b", 0.1189, 0.1206, 0.7191], ["O", "4b", 0.1263, 0.1186, 0.2792], ["O", "4b", 0.375, 0.124, 0.7926], ["O", "4b", 0.372, 0.1216, 0.217], ["O", "4b", 0.3676, 0.3753, 0.2217], ["O", "4b", 0.3781, 0.3633, 0.777], ["O", "4b", 0.5302, 0.2516, 0.0162], ["O", "4b", 0.4797, 0.2493, 0.4853]], "relaxed_in": "r²SCAN+U (U = 2.3 eV on Co and 2.5 eV on Fe)", "starting_structure": "a calculated one from the Materials Project"}, "ground_state": {"method": "r²SCAN+U", "program": "dft", "energy_above_hull_meV_per_atom": 98, "magnetic_order": "ferromagnetic", "kind_of_order_is_decided_in_this_method": false}, "notes_on_the_results": {"notes": ["By Löwdin's projections, Co1's d orbitals hold 6.92 electrons, and dxy + dx²−y² − (dxz + dyz)/2 − dz² is +0.61, with z along the axis of Vzz; Co2's d orbitals hold 6.93 electrons, and dxy + dx²−y² − (dxz + dyz)/2 − dz² is +0.62, with z along the axis of Vzz; Co5's d orbitals hold 6.93 electrons, and dxy + dx²−y² − (dxz + dyz)/2 − dz² is +0.63, with z along the axis of Vzz. These counts move charge from anions to cations, so they compare only between sites with like neighbours, and to about 0.03 electron. A positive imbalance makes Vzz more positive, but uneven p orbitals, which aren't counted, often outweigh it.", "At Sr1, Sr2, Sr3, Ca1, Ca2, Ca3, Fe, O1, O2, O3, O4, O5, O6, O7, O8, O9, O10, O11, O12, O13 and O14, a coarser mesh of k-points may change the gradient by up to a quarter, or by 0.04 × 10²¹ V/m² where it is small.", "The remaining notes are on the crystal's structure and ground state.", "The magnetic order is undecided, since the lowest states are too close to rank with confidence.", "The electrons with a U may settle in several states, and this is the lowest that a search found in this cell.", "The crystal comes out as a metal with its U, which suits insulators: a U favours moments, and an order of charges or orbitals that would open a gap can be missed."]}, "run_times": {"this_property": ["r²SCAN+U single point with electric field gradients, 2 runs (40 atoms, spin-polarised): 3.3 min (128 k-points) and 5.2 min (250 k-points) on 16 vCPUs (AMD EPYC).", "r²SCAN+U single point (40 atoms, 200 k-points, spin-polarised): 4.5 min on 16 vCPUs (AMD EPYC).", "Together these used 3.5 vCPU-hours."]}}